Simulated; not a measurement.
{"material": "amorphous SiO₂/largely crystalline HfO₂ with an oxide layer of 50% Lu and 50% Nd", "family": "dipole layers between amorphous silica and largely crystalline hafnia", "design": {"dopant": "Lu", "codopant": "Nd", "share": 50}, "added_cations_1e14_per_cm2": {"Lu": 3.63, "Nd": 3.63}, "method": "Learned potentials made this structure. NEP89 quenched the two films, and PET-MAD relaxed them, and then, with every mass set to 25 u, melted the middle of the stack at 5000 K, held it at 3200 K for 4.5 ps, cooled it to 1400 K in 9 ps and then to 100 K, and relaxed it. r²SCAN in our DFT code at 500 eV (PAW, Γ point, dipole correction) then relaxed it for up to 12 steps, towards 0.12 eV/Å. Atoms tagged 0 stayed where the potentials put them, and those tagged 2 moved as one body. The undoped stacks' and crystalline oxides' values were calculated beforehand in our DFT code, with the same PAW files. A threshold shift is the vacuum step of a blank, which is the same stack with a layer of HfO₂, less this stack's. The learned potential is poor for open 4f shells, so it melted La in place of Nd, and only the DFT relaxation tells the two apart. There Nd is trivalent, with its 4f electrons held in the core, so their levels are left out of the gap.", "check_against_measurements": "This method missed its check: for six elements, differences between mean shifts were 0.32 V off, where 0.25 was allowed and predicting no change gives 0.44. That supports a large change's direction, and not its size. The other quantities are unchecked. No measured shift was compared for Lu. No measured shift was compared for Nd.", "limits": "There is no silicon channel, gate metal or fixed charge, and the layer was put at the interface by hand. The potentials have no explicit long-range electrostatics. PET-MAD's energies favour large dipoles more than r²SCAN's do, so it probably exaggerates differences between layers. The slab's free faces can set its gap. The melt's height is fixed by an assumed volume for each oxide, which the added thickness mostly repeats.", "note": "This is one small glass. Its step scatters from glass to glass by 0.6 to 1.2 V, depending on the layer, so only the mean of many is a prediction. A state's shares are as our DFT code divides it among the atoms, and another division would give other shares.", "caution": "Some of these results are doubtful; see the notes after them.", "zero_of_the_shifts": "The blank only adds HfO₂ to HfO₂, which should shift nothing, yet its vacuum step lies 0.26 ± 0.05 V from that of the stack with no layer, for an unknown cause. So the zero of these shifts is unsure by about that much, and those from the blank were mostly more negative than the measured ones.", "threshold_shift_of_all_cells_V": {"mean": -0.295, "standard_error": 0.064, "cells": 128, "mean_from_the_stack_with_no_layer": -0.03}, "r2SCAN": {"vacuum_step_hafnia_less_silica_eV": -0.1, "slab_gap_eV": 3.714, "highest_filled_state_shares": {"O": 0.87, "Si": 0.01, "Hf": 0.0, "Nd": 0.03, "Lu": 0.09}, "lowest_empty_state_shares": {"O": 0.66, "Si": 0.28, "Hf": 0.01, "Nd": 0.04, "Lu": 0.01}, "threshold_shift_V": -1.488, "largest_force_left_eV_per_angstrom": 0.665, "dopants": {"Lu": {"effective_coordination_number": 5.83, "oxygen_bond_angstrom": 2.229, "share_of_its_oxygens_on_Si": 0.35, "share_of_its_oxygens_on_Hf": 0.65}, "Nd": {"effective_coordination_number": 5.22, "oxygen_bond_angstrom": 2.391, "share_of_its_oxygens_on_Si": 0.52, "share_of_its_oxygens_on_Hf": 0.43}}, "Si_O_Si_bridges": 41, "oxygens_on_one_Si": 13, "O_O_bonds": 0}, "structure_from_the_learned_potentials": {"cell_angstrom": [10.5, 10.5, 29.0], "elements": "O Si O O Si O O O O O O O Si Si O O Si Si O O Si O O O O O O Si Si O Si Si O Si Si Si O Si O O O Si Si O O O O O Si Si O O Si Si O O O O O O Si O O O O Si O O O O Si O O O O Hf O O Hf O O O O O O O Hf O O O O O O Hf O O O O Hf O O O Hf Hf O O Hf Hf O O O O O O O O Hf O Hf O Hf Hf O Hf O Hf O Hf O Hf Hf O Hf O O Hf O Hf Hf O O Hf O Hf O O Nd Lu O Nd O Lu O Nd O O O O Nd Lu Lu O O O", "tags": "11101010001001110000010010011111101100010101111100010010000101001011001012222211221111222121212211221211112221111112122212222121211121212221121111111111111111111111", "positions_angstrom": [[1.837, 6.65, 12.763], [2.195, 7.996, 12.024], [10.418, 1.821, 10.702], [10.174, 3.996, 5.206], [4.605, 0.455, 10.976], [6.128, 1.006, 5.684], [5.508, 1.489, 10.082], [4.032, 7.667, 8.307], [0.287, 7.834, 7.522], [8.171, 8.088, 7.871], [3.412, 1.295, 11.635], [9.475, 1.37, 5.597], [5.433, 10.312, 6.578], [3.38, 3.94, 9.489], [9.957, 8.602, 9.83], [9.122, 10.321, 11.646], [9.619, 8.668, 8.272], [2.504, 10.096, 6.84], [2.319, 4.42, 5.584], [2.261, 8.677, 6.038], [0.765, 8.012, 5.977], [7.083, 7.016, 9.997], [1.303, 0.606, 6.467], [10.314, 9.224, 5.367], [0.813, 8.978, 12.11], [5.412, 8.695, 6.261], [7.575, 3.194, 5.508], [3.344, 1.644, 15.845], [5.134, 9.02, 12.959], [4.45, 4.215, 10.54], [7.329, 7.114, 11.593], [8.87, 1.306, 10.996], [10.144, 4.281, 9.852], [4.936, 7.294, 7.003], [6.882, 5.36, 13.844], [0.601, 3.322, 10.741], [6.409, 2.52, 7.81], [6.594, 1.3, 8.871], [6.242, 6.45, 7.45], [1.975, 3.274, 9.817], [8.523, 5.543, 8.43], [9.828, 8.897, 11.408], [10.264, 0.127, 6.251], [8.04, 1.202, 9.583], [0.863, 3.659, 12.283], [5.513, 10.444, 12.232], [7.348, 5.659, 12.301], [8.808, 7.759, 11.985], [9.132, 2.937, 5.914], [0.816, 5.0, 5.838], [6.099, 10.469, 8.061], [3.503, 8.738, 12.696], [6.217, 2.586, 6.185], [9.75, 4.507, 8.304], [8.329, 6.482, 17.667], [9.269, 3.171, 7.519], [0.504, 5.069, 7.436], [4.152, 6.164, 6.127], [0.719, 6.55, 5.274], [4.377, 9.605, 10.13], [3.755, 4.588, 6.357], [6.103, 7.934, 12.231], [2.544, 9.824, 8.432], [3.454, 4.271, 7.921], [2.457, 7.883, 10.401], [7.463, 6.754, 8.443], [7.521, 6.397, 14.904], [8.145, 2.134, 12.134], [3.888, 0.28, 6.437], [4.923, 3.544, 5.859], [3.323, 8.71, 9.321], [9.679, 10.195, 7.714], [9.885, 4.346, 16.036], [2.817, 2.452, 21.774], [0.092, 2.444, 21.969], [4.221, 7.694, 22.264], [2.85, 0.696, 23.725], [8.101, 0.696, 23.725], [0.989, 3.949, 17.12], [7.425, 3.903, 18.565], [0.085, 5.941, 21.973], [8.095, 4.195, 23.74], [9.935, 2.209, 17.828], [1.657, 3.893, 19.187], [6.265, 1.656, 14.368], [3.962, 4.295, 20.188], [9.468, 4.191, 22.264], [2.845, 4.193, 23.735], [0.411, 0.689, 23.784], [2.525, 7.462, 15.994], [2.809, 5.938, 21.777], [3.846, 5.86, 18.151], [8.059, 5.939, 21.779], [8.278, 5.901, 19.559], [8.068, 2.455, 21.779], [0.092, 9.439, 21.965], [6.545, 9.117, 18.722], [1.512, 7.86, 19.225], [1.559, 2.444, 23.356], [8.098, 7.692, 23.73], [9.05, 7.705, 20.117], [5.657, 7.699, 23.794], [5.167, 7.606, 18.569], [10.295, 0.54, 16.636], [3.503, 2.661, 14.583], [9.382, 4.258, 20.134], [4.221, 4.195, 22.264], [6.81, 2.447, 23.361], [5.338, 9.443, 21.972], [5.614, 4.582, 16.696], [9.421, 0.671, 20.182], [2.693, 0.366, 15.009], [2.034, 4.774, 15.626], [3.887, 7.656, 20.164], [9.359, 9.393, 17.826], [0.407, 7.692, 23.789], [5.392, 4.353, 18.627], [5.661, 0.695, 23.786], [9.473, 7.69, 22.261], [5.654, 4.195, 23.793], [8.386, 9.566, 19.523], [4.227, 0.697, 22.26], [2.846, 7.692, 23.731], [6.805, 5.944, 23.364], [5.342, 2.448, 21.971], [8.706, 2.432, 19.414], [5.335, 5.947, 21.978], [2.561, 9.495, 19.675], [2.816, 9.442, 21.776], [2.397, 5.896, 19.543], [0.856, 7.768, 17.069], [2.364, 2.287, 17.024], [1.558, 9.439, 23.356], [1.702, 0.758, 19.525], [8.068, 9.442, 21.777], [2.852, 2.37, 19.624], [0.404, 4.191, 23.79], [9.478, 0.691, 22.259], [6.808, 9.444, 23.358], [3.967, 9.361, 18.17], [5.275, 7.525, 16.613], [1.554, 5.939, 23.36], [6.268, 6.108, 19.43], [5.353, 0.54, 18.464], [4.674, 2.464, 18.609], [7.638, 3.979, 14.313], [0.396, 5.603, 14.173], [3.744, 9.217, 15.933], [4.204, 0.537, 20.141], [5.267, 2.827, 12.994], [4.598, 0.838, 16.589], [7.85, 4.799, 16.45], [5.272, 5.217, 13.958], [7.837, 8.397, 16.029], [5.383, 9.044, 14.52], [1.316, 9.74, 16.984], [10.123, 7.463, 15.569], [1.001, 5.846, 17.946], [1.64, 1.458, 13.238], [4.045, 5.756, 15.759], [8.266, 1.842, 14.251], [0.073, 1.604, 14.923], [8.622, 0.08, 15.607], [7.239, 1.064, 18.917]]}, "structure_after_r2SCAN": {"cell_angstrom": [10.5, 10.5, 29.0], "elements": "O Si O O Si O O O O O O O Si Si O O Si Si O O Si O O O O O O Si Si O Si Si O Si Si Si O Si O O O Si Si O O O O O Si Si O O Si Si O O O O O O Si O O O O Si O O O O Si O O O O Hf O O Hf O O O O O O O Hf O O O O O O Hf O O O O Hf O O O Hf Hf O O Hf Hf O O O O O O O O Hf O Hf O Hf Hf O Hf O Hf O Hf O Hf Hf O Hf O O Hf O Hf Hf O O Hf O Hf O O Nd Lu O Nd O Lu O Nd O O O O Nd Lu Lu O O O", "tags": "11101010001001110000010010011111101100010101111100010010000101001011001012222211221111222121212211221211112221111112122212222121211121212221121111111111111111111111", "positions_angstrom": [[1.71, 6.425, 12.459], [2.108, 7.853, 11.94], [10.453, 1.711, 10.611], [10.174, 3.996, 5.206], [4.475, 0.464, 10.924], [6.128, 1.006, 5.684], [5.509, 1.421, 10.104], [4.032, 7.667, 8.307], [0.287, 7.834, 7.522], [8.171, 8.088, 7.871], [3.112, 1.162, 11.363], [9.475, 1.37, 5.597], [5.433, 10.312, 6.578], [3.384, 3.917, 9.484], [9.973, 8.496, 9.816], [9.11, 10.214, 11.548], [9.619, 8.668, 8.272], [2.504, 10.096, 6.84], [2.319, 4.42, 5.584], [2.261, 8.677, 6.038], [0.765, 8.012, 5.977], [6.999, 7.172, 9.912], [1.303, 0.606, 6.467], [10.314, 9.224, 5.367], [0.757, 8.859, 12.111], [5.412, 8.695, 6.261], [7.575, 3.194, 5.508], [2.839, 0.987, 15.571], [5.005, 9.004, 12.973], [4.499, 4.125, 10.49], [7.2, 7.189, 11.501], [8.901, 1.228, 10.978], [10.088, 4.228, 9.852], [4.936, 7.294, 7.003], [6.294, 5.201, 13.412], [0.578, 3.25, 10.669], [6.409, 2.52, 7.81], [6.594, 1.3, 8.871], [6.242, 6.45, 7.45], [1.944, 3.298, 9.766], [8.523, 5.543, 8.43], [9.784, 8.776, 11.386], [10.264, 0.127, 6.251], [8.036, 1.232, 9.588], [0.764, 3.517, 12.232], [5.174, 10.556, 12.39], [6.917, 5.706, 12.001], [8.735, 7.646, 11.934], [9.132, 2.937, 5.914], [0.816, 5.0, 5.838], [6.099, 10.469, 8.061], [3.407, 8.514, 12.747], [6.217, 2.586, 6.185], [9.75, 4.507, 8.304], [7.952, 5.96, 17.184], [9.269, 3.171, 7.519], [0.504, 5.069, 7.436], [4.152, 6.164, 6.127], [0.719, 6.55, 5.274], [4.405, 9.537, 10.169], [3.755, 4.588, 6.357], [6.102, 8.179, 12.123], [2.544, 9.824, 8.432], [3.454, 4.271, 7.921], [2.416, 7.883, 10.339], [7.463, 6.754, 8.443], [6.807, 6.151, 14.608], [8.314, 2.017, 12.219], [3.888, 0.28, 6.437], [4.923, 3.544, 5.859], [3.329, 8.708, 9.312], [9.679, 10.195, 7.714], [9.224, 3.671, 15.427], [2.308, 1.817, 21.212], [-0.418, 1.809, 21.407], [3.712, 7.059, 21.702], [2.34, 0.06, 23.163], [7.592, 0.061, 23.164], [0.396, 3.234, 16.536], [6.923, 3.302, 18.043], [-0.424, 5.306, 21.411], [7.586, 3.56, 23.178], [9.475, 1.576, 17.39], [1.133, 3.255, 18.628], [6.592, 1.606, 15.016], [3.444, 3.647, 19.627], [8.959, 3.556, 21.702], [2.336, 3.558, 23.173], [-0.099, 0.054, 23.222], [1.748, 6.77, 15.424], [2.3, 5.303, 21.215], [3.319, 5.209, 17.631], [7.549, 5.304, 21.217], [7.782, 5.27, 19.024], [7.559, 1.82, 21.217], [-0.417, 8.804, 21.403], [6.18, 8.442, 17.942], [0.993, 7.118, 18.839], [1.05, 1.808, 22.795], [7.589, 7.057, 23.168], [8.551, 7.078, 19.588], [5.148, 7.064, 23.232], [4.666, 6.964, 17.988], [10.292, -0.033, 16.368], [3.194, 2.045, 14.397], [8.891, 3.627, 19.59], [3.712, 3.56, 21.702], [6.301, 1.812, 22.799], [4.829, 8.808, 21.41], [5.074, 3.963, 16.148], [8.944, 0.041, 19.638], [2.036, -0.193, 14.727], [1.545, 4.065, 15.158], [3.447, 7.043, 19.602], [9.095, 8.772, 17.406], [-0.102, 7.057, 23.227], [4.888, 3.714, 18.086], [5.152, 0.06, 23.225], [8.964, 7.055, 21.699], [5.145, 3.56, 23.231], [7.909, 8.945, 19.009], [3.718, 0.062, 21.698], [2.337, 7.057, 23.17], [6.296, 5.309, 22.802], [4.833, 1.812, 21.409], [8.184, 1.809, 18.913], [4.825, 5.312, 21.416], [2.048, 8.836, 19.072], [2.306, 8.807, 21.214], [1.871, 5.188, 19.019], [0.166, 7.116, 16.784], [1.9, 1.578, 16.789], [1.049, 8.804, 22.794], [1.17, 0.113, 19.0], [7.558, 8.807, 21.215], [2.355, 1.723, 19.04], [-0.105, 3.556, 23.228], [8.969, 0.056, 21.697], [6.299, 8.809, 22.796], [3.566, 8.722, 17.685], [4.476, 6.892, 16.037], [1.045, 5.304, 22.799], [5.782, 5.485, 18.842], [4.895, -0.115, 17.97], [4.25, 1.816, 18.107], [7.092, 3.823, 13.753], [0.259, 5.422, 13.87], [3.122, 8.523, 15.518], [3.67, -0.1, 19.586], [5.313, 2.344, 13.442], [4.101, 0.173, 16.141], [7.267, 4.368, 15.934], [4.716, 4.854, 13.501], [7.52, 8.115, 15.599], [5.282, 8.883, 14.517], [1.139, 8.945, 16.865], [9.549, 7.007, 15.147], [0.376, 5.176, 17.378], [1.434, 1.285, 12.954], [3.461, 5.137, 15.291], [8.517, 1.793, 14.349], [0.1, 1.487, 14.948], [8.84, -0.402, 15.128], [6.763, 0.368, 18.501]]}, "notes_on_the_results": {"known_limit": "Where our DFT code holds a lanthanide's 4f shell in the core, it uses pslibrary's PAW files with an added f projector. That projector was set by agreement with VASP, so a repeat in VASP isn't wholly independent. "}, "run_times": ["melt and quench of 2 cells with the learned potential PET-MAD, 64 runs (164 atoms): 2,451 to 6,297 s each on 4 vCPUs (AMD EPYC, Intel Xeon).", "r²SCAN relaxation in our DFT code, 128 runs (164 atoms): 128 to 1,250 s each on 16 vCPUs (AMD EPYC, Intel Xeon).", "HSE06 single point in our DFT code, 4 runs (164 atoms): 422 to 1,020 s each on 16 vCPUs (AMD EPYC, Intel Xeon)."]}